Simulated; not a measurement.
{"formula": "La2Y3Pd2", "space_group": "C2/m", "property": "surface energy and work function", "of": {"face": "(1 0 0)", "terminations": ["Y, with Y at 1.32 Å and LaPd at 1.85 Å beneath it as cut", "Y, with LaPd at 0.53 Å beneath it as cut"]}, "method": {"name": "r²SCAN on a slab", "program": "dft", "known_error": "In our r²SCAN tests on four faces of Fe and Ni, work functions were 0.25 to 1.0 eV too low, and Fe's mean surface energy matched measurement; other magnets' are untested."}, "notes": ["The slab was started in the crystal's magnetic order, and no other was tried at the face.", "The surface stress is rough: in our test on one face of a metal, it went from 0.8 to 1.9 N/m with the mesh and the thickness.", "The cut breaks 19.8 La–Y (3.74 to 3.84 Å), 5.7 Y–Pd (2.94 Å) and 5.7 Y–Y (3.64 to 3.66 Å) bonds per nm², for the two new faces together.", "The slab's two sides differ, so its energy and stress are their means, and any pair of numbers is in the order of the terminations.", "The slab is bare and stoichiometric. A learned potential (PET-OMat) chose its cut and starting positions, from which r²SCAN relaxed it, with its middle held. A reconstruction may have been missed, and no other thickness was tried.", "The remaining notes are on the crystal's structure and ground state.", "r²SCAN can give a metal moments that are too large, or that the real one lacks, and can choose the wrong order."], "values": {"mean_surface_energy_J_per_m2": 0.97, "work_function_eV": [3.01, 3.13], "mean_tensile_surface_stress_averaged_over_directions_N_per_m": 0.2, "outer_atoms_move_out_from_slab_middle_A": [{"Y": -0.22}, {"Y": -0.04}]}, "structure": {"cell": {"a": 12.805, "b": 3.789, "c": 9.329, "beta": 117.73}, "sites": [["La", "4i", 0.3384, 0, 0.1875], ["Y", "2a", 0, 0, 0], ["Y", "4i", 0.1161, 0, 0.4376], ["Pd", "4i", 0.3358, 0, 0.76]], "relaxed_in": "r²SCAN", "starting_structure": "a calculated one from the Alexandria database", "slab": {"atoms": 14, "thickness_A": 11.3, "surface_cell": {"a": 3.79, "b": 9.33, "gamma": 90.0}}}, "ground_state": {"method": "r²SCAN", "program": "dft", "energy_above_hull_meV_per_atom": 17, "magnetic_order": "ferromagnetic"}, "notes_on_the_results": {"notes": ["Another cut of this face gives 0.96 J/m²."]}, "run_times": {"this_property": ["The learned potential PET-OMat, first guess at the structure, which DFT may not use (7 atoms): 11 s on 4 vCPUs (AMD EPYC).", "The learned potential PET-OMat, screening and relaxations of candidate slabs, 3 runs (at most 96 atoms): from 24 s (1 face) to 1.7 min (15 faces) on 16 vCPUs (Intel Xeon), summing to 2.5 min.", "r²SCAN relaxation in a fixed cell, 7 runs (spin-polarised, cell with vacuum): from 2.1 min (14 atoms, 60 k-points, 6 steps) to 10 min (28 atoms, 30 k-points, 8 steps) on 16 vCPUs, summing to 28 min.", "r²SCAN single point, 13 runs (spin-polarised): from 84 s (14 atoms, 135 k-points, cell with vacuum) to 7.3 min (28 atoms, 60 k-points, cell with vacuum) on 16 vCPUs, summing to 49 min.", "Together these used 21 vCPU-hours.", "These runs were for 7 cuts of its faces together."]}}